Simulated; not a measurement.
{"formula": "HfB2", "space_group": "P6/mmm", "property": "shifts of the vibrations at Γ with pressure", "method": {"name": "harmonic modes at Γ, from force constants by perturbation theory in r²SCAN, in cells with 2% less and more volume, with the shape and atoms relaxed", "program": "The DFT code, with our own scripts for the modes and their slopes", "known_error": "In our only test on a metal, Sb, the slope was nearly twice the measured one, while in 14 insulators without moments, half of 62 measured slopes, all under 10 cm⁻¹ per GPa, were met within 0.4."}, "notes": ["A Grüneisen parameter is −d ln ν/d ln V, and a slope is that times the frequency over the bulk modulus, both at zero pressure and 0 K.", "In our tests, two codes' Grüneisen parameters differed by up to 0.15 for lines above 170 cm⁻¹, and mostly by up to 0.4 for those from 90 to 150, and none under 90 was compared.", "The k-points can move a metal's low modes far: in our tests a denser mesh raised one by half in one metal, and made a large imaginary one real in another.", "The values leave out spin–orbit coupling."], "caution": "Some of these results are doubtful; see the notes after them.", "structure": {"cell": {"a": 3.136, "c": 3.479}, "sites": [["Hf", "1a", 0, 0, 0], ["B", "2d", "1/3", "2/3", 0.5]], "relaxed_in": "r²SCAN", "starting_structure": "a measured one from the Crystallography Open Database"}, "values": {"highest_mode_slope_cm-1_per_GPa": 4.3, "highest_mode_gruneisen_parameter": 1.36, "least_gruneisen_parameter_of_modes_from_50_cm-1": 1.35, "modes": [{"frequency_cm-1": 446, "symmetry": "E1u", "allowed_in": "infrared", "gruneisen_parameter": 1.43, "slope_cm-1_per_GPa": 2.5, "kinetic_energy_and_motion": "B 89%"}, {"frequency_cm-1": 470, "symmetry": "A2u", "allowed_in": "infrared", "gruneisen_parameter": 1.88, "slope_cm-1_per_GPa": 3.5, "kinetic_energy_and_motion": "B 89%"}, {"frequency_cm-1": 529, "symmetry": "B1g", "allowed_in": "neither Raman nor infrared", "gruneisen_parameter": 1.35, "slope_cm-1_per_GPa": 2.8, "kinetic_energy_and_motion": "B 100%"}, {"frequency_cm-1": 813, "symmetry": "E2g", "allowed_in": "Raman", "gruneisen_parameter": 1.36, "slope_cm-1_per_GPa": 4.3, "kinetic_energy_and_motion": "B 100%; stretches B–B"}], "bulk_modulus_GPa": 255, "percent_change_of_axes_for_1_percent_of_volume": {"a": 0.3, "c": 0.39}}, "measured": ["Measured: bulk modulus 210 GPa (298 K, derived from measured Young's and shear moduli; common value for TiB2, ZrB2 and HfB2).", "Measured: bulk modulus 222 GPa."], "ground_state": {"method": "r²SCAN", "program": "dft", "energy_above_hull_meV_per_atom": 0, "magnetic_order": "none"}, "notes_on_the_results": {"notes": ["If it's really a metal, free electrons largely hide the infrared lines.", "A separate calculation of its harmonic spectrum, by frozen waves, found no imaginary mode at its own wavevectors."]}, "run_times": {"this_property": ["r²SCAN relaxation in a fixed cell, 5 runs (3 atoms, 8,379 k-points, 1 step): 14 to 17 s each on 4 vCPUs, summing to 81 s.", "r²SCAN DFPT Γ-point phonons with their ground state, 3 runs (3 atoms, 8,379 k-points): 54 to 75 s each on 16 vCPUs (AMD EPYC), summing to 3.4 min.", "Together these used 59 vCPU-minutes."]}}